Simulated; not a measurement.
{"formula": "Co2Fe3Sb(PO4)6", "space_group": "P1", "property": "refractive index and optical absorption", "method": {"name": "r²SCAN+U by independent particles, moved to HSE06's gap, without excitons, local fields, phonons or spin–orbit coupling", "program": "dft", "known_error": "We have no test on magnets, and in our tests on 54 other crystals with direct gaps over 1.2 eV, it missed the refractive index measured below the gap by 3% on average."}, "notes": ["In a magnet one shift for all transitions is crude, and those within an ion's own shell, which colour many such crystals, are missing. If p, d or f levels of Sb form a band edge, spin–orbit coupling mixes them, which can brighten a weak or forbidden transition, though not one that parity forbids, and can shrink the spread between polarisations.", "The onsets share the error of HSE06's gap. In our tests on 44 magnetic insulators of 3d metals, HSE06 missed the measured gap, mostly an edge of absorption, by 0.7 eV on average, and was usually too wide.", "The remaining notes are on the crystal's structure and ground state.", "In our tests on oxides, the gap in r²SCAN with a U missed measured ones by 0.5 eV on average, and was about as often too wide as too narrow.", "r²SCAN+U can choose the wrong magnetic order, or give one to a crystal that really has none.", "With a U, an order of the d orbitals can distort a crystal far more than it really does."], "caution": "The crystal's structure or ground state is in some doubt; see the notes after the results.", "structure": {"cell": {"a": 8.481, "b": 8.482, "c": 8.484, "alpha": 60.72, "beta": 60.64, "gamma": 60.73}, "sites": [["Co", "1a", 0, 0, 0], ["Co", "1a", 0.4979, 0.4946, 0.4921], ["Fe", "1a", 0.144, 0.1443, 0.1446], ["Fe", "1a", 0.3546, 0.3542, 0.3559], ["Fe", "1a", 0.8567, 0.8558, 0.8565], ["Sb", "1a", 0.6425, 0.6425, 0.6432], ["P", "1a", 0.0469, 0.4523, 0.754], ["P", "1a", 0.2473, 0.958, 0.5457], ["P", "1a", 0.4524, 0.7538, 0.0476], ["P", "1a", 0.5463, 0.2469, 0.9591], ["P", "1a", 0.7539, 0.0471, 0.4538], ["P", "1a", 0.9593, 0.5459, 0.2471], ["O", "1a", 0.0579, 0.2557, 0.9101], ["O", "1a", 0.0927, 0.9365, 0.7435], ["O", "1a", 0.1095, 0.5041, 0.321], ["O", "1a", 0.1909, 0.9891, 0.387], ["O", "1a", 0.2381, 0.4434, 0.5887], ["O", "1a", 0.2551, 0.9087, 0.06], ["O", "1a", 0.3213, 0.1083, 0.504], ["O", "1a", 0.3876, 0.1899, 0.9906], ["O", "1a", 0.4145, 0.7543, 0.561], ["O", "1a", 0.444, 0.5885, 0.2391], ["O", "1a", 0.4913, 0.686, 0.8863], ["O", "1a", 0.5044, 0.3209, 0.1094], ["O", "1a", 0.5623, 0.4133, 0.7549], ["O", "1a", 0.5878, 0.2382, 0.446], ["O", "1a", 0.6096, 0.8221, 0.9976], ["O", "1a", 0.6863, 0.8854, 0.4932], ["O", "1a", 0.7443, 0.0924, 0.9376], ["O", "1a", 0.7552, 0.5623, 0.4138], ["O", "1a", 0.8217, 0.9981, 0.6108], ["O", "1a", 0.8851, 0.4914, 0.6868], ["O", "1a", 0.9089, 0.0597, 0.2568], ["O", "1a", 0.9387, 0.7435, 0.0921], ["O", "1a", 0.9899, 0.3874, 0.1907], ["O", "1a", 0.9971, 0.6096, 0.8221]], "relaxed_in": "r²SCAN+U (U = 2.3 eV on Co and 2.5 eV on Fe)", "starting_structure": "a calculated one from the Materials Project"}, "values": {"refractive_index_at_long_wavelengths": 1.76, "electronic_permittivity": 3.09, "refractive_index_at_589_nm": 1.8, "refractive_index_at_589_nm_by_polarisation": {"at 58° from a": 1.79, "at 55° from b": 1.8, "at 35° from c": 1.8}, "birefringence_at_long_wavelengths": 0.016, "birefringence_at_589_nm": 0.012, "abbe_number": 25, "onset_of_direct_absorption_at_1_per_μm_eV": 3.93, "onset_above_band_gap_eV": 0.12, "onset_of_direct_absorption_at_10_per_μm_eV": 4.21, "direct_absorption_at_589_nm_per_μm": 0, "efficiency_of_an_ideal_solar_cell_0.5_μm_thick_by_direct_absorption_percent": 0.1}, "ground_state": {"method": "r²SCAN+U", "program": "dft", "energy_above_hull_meV_per_atom": 23, "magnetic_order": "ferrimagnetic"}, "notes_on_the_results": {"notes": ["Every transition is moved up by 0.96 eV, which makes the least direct gap 3.91 eV, as in HSE06. The band gap in HSE06 is 3.81 eV, and without a phonon or the flip of a spin nothing is absorbed between the two.", "The transition across r²SCAN+U's least direct gap, at Γ, is weak: its Kane energy 2|p|²/m is 0.09 eV, as a mean over polarisations. That is summed over the 3 transitions within about 0.03 eV of the lowest. The first transition at that point whose mean Kane energy is 1 eV or more lies 2.50 eV higher.", "Some polarisation reaches 1 per μm at 3.93 eV, and at 4.11 eV all of them do, a spread of 0.18 eV. The first polarisation lies at 57° from b and the last at 35° from c, 88° apart.", "Up to 11 eV, the mean ε₂, smoothed by 0.1 eV, has peaks of 1.7 at 4.4 eV and 1.6 at 5.6 eV.", "The remaining notes are on the crystal's structure and ground state.", "The crystal's structure is within 0.1 Å of space group R3.", "The crystal's relaxation began in space group R3 with 36 atoms in the primitive cell, and didn't keep that symmetry."]}, "run_times": {"this_property": ["HSE06 single point with band energies (36 atoms, 3×3×3 k-mesh, bands at 12 k-points, spin-polarised): 4.4 min on 32 vCPUs (AMD EPYC).", "r²SCAN+U single point with independent-particle optics (36 atoms, 90 k-points, 45-point k-mesh for the optics, 260 bands, k·p interpolation between the k-points, spin-polarised): 4.1 min on 16 vCPUs (AMD EPYC).", "r²SCAN+U single point with independent-particle optics (36 atoms, 90 k-points, 1 k-point for the optics, 79 empty bands, spin-polarised): 6.9 min on 16 vCPUs (AMD EPYC).", "Together these used 5.3 vCPU-hours."]}}